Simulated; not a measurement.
{"formula": "ZrTi2Zn3", "space_group": "P4/mmm", "property": "magnetic ground state among collinear orders", "method": {"name": "r²SCAN", "program": "dft", "known_error": "On metals with no moment on V to Ni or in an f shell in our tests, it told rightly whether a magnet has a net moment or is an antiferromagnet in 4 of 7, gave moments to 7 of 18 that have no magnetic order, and made weak magnets' moments several times too large. Its competing phases and elements may have used any of our builds. Put on one zero, their energies agreed within 0.13 meV per atom in nine of ten, but about one magnetic run in fifty ended in another state."}, "notes": ["The moments are spins alone, and a site's is that within a sphere whose radius is about 0.4 of its atom's shortest bond."], "caution": "Some of these results are doubtful; see the notes after them.", "structure": {"cell": {"a": 3.192, "c": 9.58}, "sites": [["Zr", "1a", 0, 0, 0], ["Ti", "2g", 0, 0, 0.3419], ["Zn", "1d", 0.5, 0.5, 0.5], ["Zn", "2h", 0.5, 0.5, 0.1874]], "relaxed_in": "r²SCAN", "starting_structure": "a calculated one from the Alexandria database"}, "values": {"magnetic_order": "antiferromagnetic", "kind_of_order_is_decided_in_this_method": false, "net_moment_μB_per_formula_unit": 0.0, "site_moments_μB": {"Ti": [0.35, -0.35]}, "list_of_orders": [{"order": "the ground state's order (spins opposed in half of the Ti–Ti pairs at 3.18 Å and all at 6.56 Å)", "energy_meV_per_magnetic_atom": -0.7}, {"order": "no moments", "energy_meV_per_magnetic_atom": 0}]}, "ground_state": {"method": "r²SCAN", "program": "dft", "energy_above_hull_meV_per_atom": 26}, "notes_on_the_results": {"notes": ["By their coarse meshes of k-points, the list's energies can be several meV off.", "The magnetic order is undecided, since the lowest states are too close to rank with confidence. The values are for one of them. Spins are parallel out to 3.03 Å, and opposed in half of the Ti–Ti pairs at 3.19 Å and in half at 4.40 Å. The spins form (101) layers 1.0 to 2.1 Å apart, two up and two down. Only some starts reach its moments, and DFT often gives such a metal moments that the real one lacks, so this one's may not be real.", "This is the lowest state found from 15 collinear starts. The list's distances and energies, per Ti, are from rougher runs with fewer k-points, on the structure relaxed from parallel spins. With the two compared states relaxed and with the full k-points, this state lies 1.6 meV per Ti below the state without moments.", "In its magnetic order, a distortion strains the crystal by up to 0.3%, which is averaged out in the structure that is given."]}}